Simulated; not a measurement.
{"formula": "CsNaPo", "space_group": "P4/nmm", "property": "refractive index and optical absorption", "method": {"name": "r²SCAN+rVV10 by independent particles, moved to HSE06's gap, without excitons, local fields, phonons or spin–orbit coupling", "program": "dft", "known_error": "In our tests on 54 crystals with direct gaps over 1.2 eV, it missed the refractive index measured below the gap by 3% on average, while Abbe numbers were about a quarter too high, and absorption near the edge was often only half the measured."}, "notes": ["If p, d or f levels of Po form a band edge, spin–orbit coupling mixes them, which can shrink the spread between polarisations.", "The onsets share the error of HSE06's gap. We have no test against measurement on compounds of Po or At, and in our tests on 56 of Tl, Pb or Bi, HSE06 without spin–orbit coupling missed the measured gap by 0.5 eV on average, and was usually too wide.", "The remaining notes are on the crystal's structure and ground state.", "Nearly all the compounds of Po from which the hull is built are copies of like elements' compounds, so a missing competing phase is likelier than usual.", "Without spin–orbit coupling, the gap in r²SCAN+rVV10 of a compound of Pb, Bi or Po can be far wider than the real one, as it is in PbTe and Bi₂Te₃.", "With spin–orbit coupling a gap in r²SCAN+rVV10 is usually too narrow, so it needn't be nearer the real one than the gap without."], "caution": "Some of these results are doubtful; see the notes after them.", "structure": {"origin_choice": 2, "cell": {"a": 5.393, "c": 8.683}, "sites": [["Cs", "2c", 0.25, 0.25, 0.3429], ["Na", "2a", 0.75, 0.25, 0], ["Po", "2c", 0.25, 0.25, 0.7971]], "relaxed_in": "r²SCAN+rVV10", "starting_structure": "a guess, made by putting other elements into another crystal's structure, with its cell estimated from like compounds, by learned potentials and a fit to DFT's volumes"}, "values": {"refractive_index_at_long_wavelengths": 2.18, "electronic_permittivity": 4.75, "refractive_index_at_589_nm": 2.43, "refractive_index_at_589_nm_by_polarisation": {"across c": 2.43, "along c": 2.42}, "birefringence_at_long_wavelengths": 0.01, "birefringence_at_589_nm": 0.016, "abbe_number": null, "onset_of_direct_absorption_at_1_per_μm_eV": 2.24, "onset_above_band_gap_eV": 0.13, "onset_of_direct_absorption_at_10_per_μm_eV": 3.1, "direct_absorption_at_589_nm_per_μm": 0, "efficiency_of_an_ideal_solar_cell_0.5_μm_thick_by_direct_absorption_percent": 16.1}, "ground_state": {"method": "r²SCAN+rVV10", "program": "dft", "energy_above_hull_meV_per_atom": 0, "magnetic_order": "none"}, "notes_on_the_results": {"notes": ["Every transition is moved up by 0.22 eV, which makes the least direct gap 2.21 eV, as in HSE06. The band gap in HSE06 is 2.12 eV, and without phonons nothing is absorbed between the two.", "The transition across r²SCAN+rVV10's least direct gap, at Γ, is allowed: its Kane energy 2|p|²/m is 4.98 eV, as a mean over polarisations (7.5 across c and 0.00 along c). That is summed over the 2 transitions within about 0.03 eV of the lowest.", "Some polarisation reaches 1 per μm at 2.23 eV, and at 2.41 eV all of them do, a spread of 0.19 eV. By axis, it is first reached at 2.23 eV across c and 2.41 eV along c.", "Up to 9 eV, the mean ε₂, smoothed by 0.1 eV, has peaks of 9.4 at 4.2 eV, 8.1 at 4.9 eV and 5.3 at 5.8 eV.", "The mean index rises by 0.2109 from 656 to 486 nm, for an Abbe number of 6.8, which doesn't count, since the crystal absorbs at or near those wavelengths.", "Sunlight (AM1.5G) offers 12.1 mA/cm² above the band gap of 2.12 eV, of which a film 500 nm thick on a mirror, with no reflection at its front, absorbs 9.7 by direct transitions. With only the radiative loss of a perfect absorber with that gap, a film's efficiency would be 16.1%.", "Spin–orbit coupling, which is left out, narrows the least direct gap by 0.72 eV, and may move the onsets by as much. The absorption at 589 nm could then be much stronger. A solar cell's efficiency could be far from this one."]}, "run_times": {"this_property": ["HSE06 single point with band energies (6 atoms, 75 k-points, bands at 3 k-points): 22 s on 16 vCPUs (Intel Xeon).", "r²SCAN+rVV10 single point with independent-particle optics, 2 runs (6 atoms, 64 k-points): 20 s (1 k-point for the optics, 14 empty bands) and 2.3 min (43 empty bands, k·p interpolation between the k-points) on 4 vCPUs (Intel Xeon).", "Together these used 16 vCPU-minutes."]}}